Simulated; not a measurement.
{"formula": "NH4LiSO4", "space_group": "Pna2_1", "property": "orbital make-up of the electronic states", "method": {"name": "r²SCAN, with Löwdin's projections of the states", "program": "our DFT code", "known_error": "In our tests on 61 crystals, our DFT code and VASP agreed within 0.05 eV on a centre and 1 point on a share nine times in ten, but another choice of orbitals often changes a share by 10 to 60% of itself, and typically moves a centre by 0.1 eV, or by 0.3 for an early metal's d and 0.7 for a metal's p."}, "notes": ["Our DFT code projects the states on free atoms' orbitals, made orthogonal by Löwdin's method, and our own script averages over energy, so counts and shares are approximate.", "A shell's centre is the mean energy of the middle 80% of its filled states, over all its element's atoms, and its marks are the means around their 10% and 90% points. Its count includes its share of the bonds, so a formally empty shell has one too.", "What a shell has below the lowest energy that is counted, as in the 2s bands of N, O and F, is left out, so its count can be short.", "Energies are from the valence-band top, and states are counted down to −12 eV. A shell may have gaps between its marks, so its centre is a mean and needn't be a level. Weight in a distant band can pull a mark far out, and the centre too.", "The shares of the highest filled and the lowest empty state are means over any states that are degenerate with them. Those within 0.3 eV can differ, since a flatter band nearby can outweigh that state.", "The remaining notes are on the crystal's structure and ground state.", "The gap in r²SCAN is typically 20 to 30% too narrow, by our tests."], "caution": "Some of these results are doubtful; see the notes after them.", "values": {"filled_shells": {"N 2p": {"electrons_per_atom": 4.2, "centre_eV": -7.01, "lower_mark_eV": -7.4, "upper_mark_eV": -5.1}, "H 1s": {"electrons_per_atom": 0.5, "centre_eV": -7.16, "lower_mark_eV": -7.8, "upper_mark_eV": -6.4}, "S 3p": {"electrons_per_atom": 1.2, "centre_eV": -5.79, "lower_mark_eV": -6.6, "upper_mark_eV": -4.0}, "O 2p": {"electrons_per_atom": 5.0, "centre_eV": -2.52, "lower_mark_eV": -6.4, "upper_mark_eV": -0.2}}, "shares_within_0.3_eV_of_the_valence_band_top_percent": {"O 2p": 98, "N 2p": 1, "the rest": 1}, "shares_within_0.3_eV_of_the_conduction_band_bottom_percent": {"H 1s": 18, "O 2p": 1, "the rest": 80}, "shares_of_the_highest_filled_state_percent": {"O 2p": 99, "the rest": 1}, "shares_of_the_lowest_empty_state_percent": {"H 1s": 18, "the rest": 82}}, "structure": {"cell": {"a": 8.744, "b": 9.087, "c": 5.27}, "sites": [["Li", "4a", 0.1827, 0.0876, 0], ["N", "4a", 0.0037, 0.279, 0.4853], ["H", "4a", 0.0089, 0.8229, 0.9063], ["H", "4a", 0.0305, 0.2682, 0.6732], ["H", "4a", 0.093, 0.333, 0.3957], ["H", "4a", 0.0961, 0.6615, 0.9604], ["S", "4a", 0.203, 0.919, 0.4974], ["O", "4a", 0.035, 0.9091, 0.4973], ["O", "4a", 0.2303, 0.2825, 0.8949], ["O", "4a", 0.2422, 0.4426, 0.2619], ["O", "4a", 0.2479, 0.5461, 0.8393]], "relaxed_in": "r²SCAN", "starting_structure": "a calculated one from the Materials Project"}, "ground_state": {"method": "r²SCAN", "program": "our DFT code", "energy_above_hull_meV_per_atom": 0, "magnetic_order": "none"}, "notes_on_the_results": {"notes": ["The rest of the states lies in shells that aren't named, such as most elements' outer s, or in no orbital, as between the atoms. At the conduction-band bottom it is so large that the named shells are a poor description. Most metals' empty p shells aren't projected on, so their neighbours' counts and shares take in part of that weight."]}, "run_times": {"this_property": ["Our DFT code, r²SCAN single point with density of states (44 atoms, 45 k-points, 462-point k-mesh for the density of states): 76 s on 16 vCPUs (AMD EPYC)."]}}